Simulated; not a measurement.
{"formula": "AlGeP", "space_group": "P3m1", "property": "effective masses", "method": {"name": "r²SCAN without spin–orbit coupling or phonons, as the bare bands' conductivity masses, averaged over each edge's carriers at 300 K", "program": "The DFT code and BoltzTraP2 26.3.1", "known_error": "In our tests against HSE06 with spin–orbit coupling, r²SCAN's mean masses were 8% off for the electrons of 12 semiconductors and 13% off for the holes of nine, which were mostly too light."}, "notes": ["A carrier's mass is the harmonic mean over directions.", "The distance to the next band is the least at one k-point, among the states within 0.1 eV of the edge.", "Spin–orbit coupling splits a degenerate valence top, and can make the holes' density-of-states mass lighter."], "values": {"electron_mass_mₑ": 0.38, "electron_masses_by_direction_mₑ": {"in the ab plane": 0.41, "along c": 0.33}, "electron_density_of_states_mass_mₑ": 1.3, "effective_density_of_conduction_states_at_300_K_per_cm3": 3.5e+19, "conduction_bottom_at": "M", "distance_to_the_next_conduction_band_eV": 0.39, "hole_mass_mₑ": 0.39, "hole_masses_by_direction_mₑ": {"in the ab plane": 0.27, "along c": 5.2}, "hole_density_of_states_mass_mₑ": 1.1, "effective_density_of_valence_states_at_300_K_per_cm3": 2.8e+19, "valence_top_at": "Γ", "distance_to_the_next_valence_band_eV": 0.0}, "structure": {"cell": {"a": 3.92, "c": 9.641}, "sites": [["Al", "1a", 0, 0, 0], ["Al", "1b", "1/3", "2/3", 0.3268], ["Ge", "1a", 0, 0, 0.7411], ["Ge", "1c", "2/3", "1/3", 0.6521], ["P", "1b", "1/3", "2/3", 0.0816], ["P", "1c", "2/3", "1/3", 0.4067]], "relaxed_in": "r²SCAN", "starting_structure": "a calculated one from the Alexandria database"}, "ground_state": {"method": "r²SCAN", "program": "dft", "energy_above_hull_meV_per_atom": 63, "magnetic_order": "none"}, "notes_on_the_results": {"notes": ["Two bands meet at the valence top.", "The interpolation failed our checks on a uniform k-mesh of 540 points, so these masses are from one of 1,125, with any finer points near the band edges.", "The remaining notes are on the crystal's structure and ground state.", "At its size, the gap in r²SCAN is typically 20 to 40% too narrow, by our tests, and can be under half the real one."]}, "run_times": {"this_property": ["r²SCAN single point with band energies, 4 runs (6 atoms, 72 k-points): from 9 s (bands at 60 k-points) to 15 s (bands at 252 k-points) on 4 vCPUs (AMD EPYC), summing to 51 s.", "r²SCAN single point with band energies, 7 runs (6 atoms, 72 k-points): from 6 s (bands at 320 k-points) to 11 s (bands at 730 k-points) on 16 vCPUs (AMD EPYC), summing to 57 s.", "BoltzTraP2, band interpolation and Boltzmann transport (6 atoms, 4 bands, 500 irreducible k-points): 9 s on 4 vCPUs (AMD EPYC).", "BoltzTraP2, band interpolation and Boltzmann transport (6 atoms, 4 bands, 2,058 irreducible k-points): 2.5 min on 32 vCPUs (Intel Xeon).", "Together these used 1.7 vCPU-hours."]}}